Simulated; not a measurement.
{"formula": "KNOF2", "space_group": "Pnma", "property": "vacancy", "of": {"defect": "F vacancy", "charge": 0}, "method": {"name": "r²SCAN supercell, relaxed in a fixed cell", "program": "dft", "known_error": "In 25 pure metals the vacancy's energy was 0.3 eV from the measured one on average and up to 1.1 eV off, and five vacancies other than O's in compounds with a gap were 0.2 to 1.1 eV too low; no alloy or metallic compound was checked, and of magnetic compounds only two oxides, whose O vacancies were 0.3 and 0.9 eV too high."}, "notes": ["It is in a supercell of 80 atoms that repeats every 11.8 Å.", "In the compound the chemical potential of F is at most its element's, and wherever it is lower, the vacancy costs less by as much.", "Only the neutral defect was calculated, though in a crystal with a gap a charged one may cost less.", "The remaining notes are on the crystal's structure and ground state.", "The gap in r²SCAN is typically 20 to 30% too narrow, by our tests."], "caution": "The crystal's structure or ground state is in some doubt; see the notes after the results.", "structure": {"cell": {"a": 6.838, "b": 6.279, "c": 7.309}, "sites": [["K", "4c", 0.1152, 0.25, 0.1172], ["N", "4c", 0.0191, 0.25, 0.7117], ["O", "4c", 0.0485, 0.25, 0.5628], ["F", "8d", 0.1739, 0.0186, 0.8156]], "relaxed_in": "r²SCAN", "starting_structure": "a calculated one from the Materials Project"}, "values": {"formation_energy_with_its_atom_put_in_its_element_eV": 2.85, "the_same_with_no_atom_moved_eV": 3.38, "element_as": "F₂ molecules", "change_of_net_moment_muB": 1.0}, "ground_state": {"method": "r²SCAN", "program": "dft", "energy_above_hull_meV_per_atom": 0, "magnetic_order": "none"}, "notes_on_the_results": {"notes": ["Relaxing moves the nearest atom, N, by 0.65 Å inwards. The distances that shorten by 0.4 Å or more, to under 3.6 Å, are 1 K–N from 4.07 to 3.52 Å, 1 N–N from 3.46 to 2.57 Å, 1 N–O from 3.98 to 3.12 Å and 1 F–N from 3.95 to 3.54 Å.", "The crystal's gap in r²SCAN is 3.77 eV, and the vacancy leaves 1.0 electrons in it, about 2.6 eV above the valence band. Further filled levels lie up to about 0.2 eV above the valence band.", "A learned potential (PET-OMat) gave DFT its first guess, and found no other low minimum by pushing the atoms around this vacancy. From the undistorted crystal, DFT reached the same energy.", "The remaining notes are on the crystal's structure and ground state.", "The crystal's relaxation moved far from the starting structure."]}, "run_times": {"this_property": ["The learned potential PET-OMat, relaxations of a supercell with a vacancy (79 atoms, 1 defect position): 4.6 min on 16 vCPUs (AMD EPYC).", "r²SCAN relaxation in a fixed cell, 5 runs (4 k-points): from 12 s (80 atoms, 6 steps) to 95 s (79 atoms, spin-polarised, 12 steps) on 16 vCPUs, summing to 5.0 min.", "r²SCAN single point, 6 runs (79 atoms, spin-polarised): from 12 s to 52 s (both of those: 4 k-points) on 16 vCPUs, summing to 3.2 min.", "r²SCAN single point, 2 runs (20 atoms): 12 s (16 k-points) and 43 s (64 k-points) on 4 vCPUs (Intel Xeon).", "Together these used 3.5 vCPU-hours.", "Its runs, timed or not, include those on the perfect crystal, but not any shared ones behind its element's energy."]}}